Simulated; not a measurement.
{"formula": "PbYb2S4", "space_group": "Pnma", "property": "electric field gradients and quadrupole couplings", "method": {"name": "r²SCAN+rVV10", "program": "dft", "known_error": "In our tests on 74 crystals, none a known magnet or with a U, 83 quadrupole couplings lay typically 10% from the measured ones, but small ones can be far off, and in four salts with nearly degenerate d orbitals Fe's Mössbauer splittings were mostly 1.6 to 3 times too large."}, "notes": ["The gradients are for atoms at rest. Vzz is the tensor's principal value of largest size. A coupling is the size of eQVzz/h, for the isotope's tabulated quadrupole moment Q (Stone, IAEA, INDC(NDS)-0833, 2021). A site's number counts its element's sites in the structure's order.", "Spin–orbit coupling is left out, which can move the gradients at and beside Pb and Yb. In our tests it moved some heavy elements' by next to nothing, and Bi's in Bi₂Se₃ by over half.", "We haven't compared a gradient at Pb with measurement, so the known error doesn't cover it.", "The gradients are those of the magnetic state, whose order, uneven filling of the orbitals or slight distortion can give a site a gradient or an asymmetry that the structure's symmetry forbids. Where it makes a site's atoms differ, the largest is given. An NQR line leaves out the hyperfine field of that order, which would split it.", "The remaining notes are on the crystal's structure and ground state.", "r²SCAN binds trivalent Yb too weakly, by about 0.6 eV for each Yb atom beyond its usual error, and divalent YbCl₂ by 0.4, in our tests against measurement. It also puts Yb's filled 4f levels too high, which narrows the gap of a compound of divalent Yb or closes it.", "r²SCAN+rVV10 can give a metal moments that are too large, or that the real one lacks, and can choose the wrong order."], "caution": "Some of these results are doubtful; see the notes after them.", "values": {"sites": {"Pb": {"Vzz_1e21_V_per_m2": -30.1, "asymmetry": 0.06}, "Yb1": {"Vzz_1e21_V_per_m2": null}, "Yb2": {"Vzz_1e21_V_per_m2": null}, "S1": {"Vzz_1e21_V_per_m2": 22.4, "asymmetry": 0.31, "Vzz_axis": "along b", "isotope": "33S", "quadrupole_coupling_size_MHz": 37.5, "highest_NQR_line_MHz": 19.1}, "S2": {"Vzz_1e21_V_per_m2": 7.79, "asymmetry": 0.25, "Vzz_axis": "towards a neighbouring Pb", "isotope": "33S", "quadrupole_coupling_size_MHz": 13.1, "highest_NQR_line_MHz": 6.61}, "S3": {"Vzz_1e21_V_per_m2": -6.29, "asymmetry": 0.07, "Vzz_axis": "at 21° to its shortest bond (to Yb)", "isotope": "33S", "quadrupole_coupling_size_MHz": 10.6, "highest_NQR_line_MHz": 5.28}, "S4": {"Vzz_1e21_V_per_m2": -2.39, "asymmetry": 0.22, "Vzz_axis": "towards a neighbouring Yb", "isotope": "33S", "quadrupole_coupling_size_MHz": 4.0, "highest_NQR_line_MHz": 2.02}}}, "structure": {"cell": {"a": 11.668, "b": 4.196, "c": 13.86}, "sites": [["Pb", "4c", 0.2464, 0.25, 0.1426], ["Yb", "4c", 0.0459, 0.25, 0.8863], ["Yb", "4c", 0.155, 0.25, 0.3847], ["S", "4c", 0.0066, 0.25, 0.5316], ["S", "4c", 0.0306, 0.25, 0.2179], ["S", "4c", 0.2425, 0.25, 0.7906], ["S", "4c", 0.3518, 0.25, 0.5004]], "relaxed_in": "r²SCAN+rVV10", "starting_structure": "a calculated one from the Materials Project"}, "ground_state": {"method": "r²SCAN+rVV10", "program": "dft", "energy_above_hull_meV_per_atom": 93, "magnetic_order": "ferromagnetic", "kind_of_order_is_decided_in_this_method": false}, "notes_on_the_results": {"notes": ["In 10²¹ V/m², Vzz comes out as +6.85 (asymmetry 0.64) at Yb1 and +8.4 (asymmetry 0.77) at Yb2. That isn't given as a value, since the f shell may be partly filled, and this calculation can't be relied on for which of its orbitals are filled.", "By Löwdin's projections, S1's p orbital along the axis of Vzz holds 1.06 electrons, and the two across it 1.63 each on average; S2's p orbital along the axis of Vzz holds 1.44 electrons, and the two across it 1.64 each on average; S3's p orbital along the axis of Vzz holds 1.66 electrons, and the two across it 1.53 each on average. These counts move charge from anions to cations, so they compare only between sites with like neighbours, and to about 0.03 electron. In our tests such counts followed large changes of a gradient, but not always those of about 10%.", "At Pb, a coarser mesh of k-points may change the gradient by up to a quarter, or by 0.04 × 10²¹ V/m² where it is small.", "The remaining notes are on the crystal's structure and ground state.", "Another structure of this formula, one from the Materials Project in space group Pnma too but with its atoms arranged differently, lies 46 meV per atom below the crystal.", "The magnetic order is undecided, since the lowest states are too close to rank with confidence.", "With an open 4f shell on Yb, the crystal may really have a gap: in our tests r²SCAN left none in NaYbS₂, to which HSE06 gave 2.2 eV."]}, "run_times": {"this_property": ["r²SCAN+rVV10 single point with electric field gradients, with its SCF unconverged (28 atoms, 162 k-points, spin-polarised): 8.3 min on 16 vCPUs (AMD EPYC).", "r²SCAN+rVV10 single point with electric field gradients, 2 runs (28 atoms, spin-polarised): 3.3 min (84 k-points) and 23 min (162 k-points) on 32 vCPUs (AMD EPYC).", "r²SCAN+rVV10 single point, with its SCF unconverged (28 atoms, 144 k-points, spin-polarised): 8.8 min on 16 vCPUs (AMD EPYC).", "r²SCAN+rVV10 single point (28 atoms, 144 k-points, spin-polarised): 21 min on 32 vCPUs (AMD EPYC).", "Together these used 30 vCPU-hours."]}}